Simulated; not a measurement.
{"material": "amorphous Ti₀.₆La₀.₄O₁.₃₁N₀.₃₃ on 4H-SiC", "family": "amorphous insulators on GaN and silicon carbide", "design": {"channel": "4H-SiC", "host": "Ti", "guest": "La", "share": 0.4, "nitrogen": 0.2}, "what": "band alignment of amorphous Ti₀.₆La₀.₄O₁.₃₁N₀.₃₃ on 4H-SiC(0001)", "method": "The line-up is the mean of 10 stacks in r²SCAN, and the insulator's edges are the median of 6 vibrating cells in dielectric-dependent PBE0. All were quenched with the learned potential PET-MAD. The channel's edges are HSE06's, with spin–orbit coupling. The code is our DFT code, but for the channel's lattice and spin–orbit shift and the permittivity, which are VASP's. The interfaces are abrupt, with no interlayer. A stack has a gap if r²SCAN gives it over 0.3 eV at its one k-point. The others are averaged in, and the barriers are unsound if they are the majority. The optical permittivity is from r²SCAN in VASP.", "check_against_measurements": {"summary": "Barriers for holes were compared with 18 photoemission values from three groups, mostly of simple oxides on GaN. A change of insulator within one group's values was 0.63 eV off, against 1.03 eV for predicting no change, but among the metal oxides alone it was hardly better than predicting no change. Barriers for electrons failed the same check (1.6 eV off, no better than no change), and oxynitrides, the interface's own dipole and the other properties are unchecked.", "properties": {"barrier for holes": {"bar": "missed, with an error in a change of 0.63 eV, where 0.5 was allowed and predicting no change gives 1.03", "least_change_taken_as_resolved": "0.65 eV"}}, "failed": {"barrier for electrons": "an error in a change of 1.63 eV, against a bar of 0.50 and 1.60 for predicting no change"}}, "known_limit": "Against 12 measured cases on GaN and SiC, ten of this method's conduction edges were within about 0.8 eV, as often high as low. MgO's was about 3 eV too low, and that of an oxide of Al and Ti 1.5 eV too high. So a change in the barrier for electrons between insulators was no better than predicting none.", "caveats": ["By our own rule, a cell is partly crystallised if its cations' strongest Bragg peak is over half a perfect crystal's. Glassy ones have 0.15 to 0.4 of it, and some lie between.", "The hybrid's gaps of these glasses can miss those of real films by about 2 eV either way. Silica's is 9.9 eV against a measured 8.9 (Afanas'ev and Stesmans, 2000), and MgO's barriers on GaN are 2.3 eV for holes and 0.1 for electrons, against a measured 1.2 and 2.8 (Supardan and colleagues, 2019)."], "percent_of_stacks_with_a_gap": 100.0, "channel_gap_ev": 3.137, "values": {"electron_barrier_ev": -0.363, "hole_barrier_ev": 1.251, "insulator_gap_ev": 4.024, "density_g_cm3": 4.789, "optical_permittivity": 5.083}, "standard_errors_of_sampling": {"electron_barrier_ev": 0.106, "hole_barrier_ev": 0.102, "insulator_gap_ev": 0.028, "density_g_cm3": 0.06, "optical_permittivity": 0.081}, "partly_crystallised_but_counted_with_the_rest": {"stacks": "0 of 10", "cells_of_the_glass": "0 of 6"}, "definitions": "The barrier for holes is the channel's valence edge less the insulator's, and that for electrons is the insulator's conduction edge less the channel's. By our own rule, the glass's valence edge passes over one filled level for every 20 anions, which in oxides usually puts it 0.2 to 0.7 eV under the highest, and with nitrogen can put it further. Its conduction edge passes over up to as many empty levels that are spread over fewer than ten atoms.", "run_times": ["r²SCAN and HSE06 on the channel's crystal in our DFT code (8 atoms): 8 s on 16 vCPUs (Intel Xeon).", "melt, quench and vibrations of the glass with PET-MAD, 6 runs (100 atoms): 874 to 1,607 s each on 4 vCPUs (Intel Xeon).", "r²SCAN relaxation of the glass in our DFT code, 6 runs (100 atoms): 153 to 764 s each on 16 vCPUs (AMD EPYC, Intel Xeon).", "levels of the glass in our DFT code, once with HSE06 and twice with dielectric-dependent PBE0, 6 runs (100 atoms): 286 to 585 s each on 16 vCPUs (AMD EPYC, Intel Xeon).", "melt and quench of the insulator on the channel with PET-MAD, 10 runs (271 atoms): 593 to 1,262 s each on 16 vCPUs (AMD EPYC, Intel Xeon).", "r²SCAN relaxation of the stack in our DFT code, 10 runs (367 atoms): 201 to 1,029 s each on 16 vCPUs (AMD EPYC, Intel Xeon)."]}